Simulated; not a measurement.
{"formula": "MnAl2Te4", "space_group": "Fd-3m", "property": "magnetic ground state among collinear orders", "method": {"name": "r²SCAN+rVV10", "program": "dft", "known_error": "On insulators without a U in our tests, it told rightly whether a magnet has a net moment or is an antiferromagnet in 124 of 135, missed measured ordered moments by 0.4 μB on average, and gave an order to 9 of 22 that really have none. Its competing phases and elements may have used any of our builds. Put on one zero, their energies agreed within 0.13 meV per atom in nine of ten, but about one magnetic run in fifty ended in another state."}, "notes": ["The moments are spins alone, and a site's is that within a sphere whose radius is about 0.4 of its atom's shortest bond.", "The values with spin–orbit coupling rest on a further run, with no atom moved and the spins started along c. All the others leave it out.", "Without a U, the gap in r²SCAN+rVV10 of a compound with moments on an open d shell can be several times too narrow."], "caution": "Some of these results are doubtful; see the notes after them.", "values": {"magnetic_order": "antiferromagnetic", "kind_of_order_is_decided_in_this_method": true, "net_moment_μB_per_formula_unit": 0.0, "site_moments_μB": {"Mn": [4.3, -4.3]}, "with_spin_orbit": {"sizes_of_spin_moments_μB": {"Mn": 4.3}}, "without_it_on_the_same_k_points": {"sizes_of_spin_moments_μB": {"Mn": 4.3}}, "list_of_orders": [{"order": "the ground state's order (spins opposed in half of the Mn–Mn pairs at 5.03 Å)", "energy_meV_per_magnetic_atom": -24}, {"order": "spins opposed in 3/4 of the Mn–Mn pairs at 5.03 Å", "energy_meV_per_magnetic_atom": -21}, {"order": "spins opposed in 1/4 of the Mn–Mn pairs at 5.03 Å", "energy_meV_per_magnetic_atom": -17.0}, {"order": "spins opposed in all of the Mn–Mn pairs at 5.03 Å", "energy_meV_per_magnetic_atom": -7.9}, {"order": "parallel spins", "energy_meV_per_magnetic_atom": 0}]}, "structure": {"origin_choice": 2, "cell": {"a": 11.609}, "sites": [["Mn", "8a", 0.125, 0.125, 0.125], ["Al", "16d", 0.5, 0.5, 0.5], ["Te", "32e", 0.2593, 0.2593, 0.2593]], "relaxed_in": "r²SCAN+rVV10", "starting_structure": "a guess, made by putting other elements into another crystal's structure, and relaxing or resizing it with learned potentials"}, "ground_state": {"method": "r²SCAN+rVV10", "program": "dft", "energy_above_hull_meV_per_atom": 61}, "notes_on_the_results": {"notes": ["By their coarse meshes of k-points, the list's energies can be several meV off.", "The crystal lies 61 meV per atom above another structure of this formula, one built by analogy with a form of MnIn₂Te₄, in space group I-4.", "Another structure of this formula, one from the Materials Project in space group I-42m, lies 51 meV per atom below the crystal.", "Spins are opposed in half of the Mn–Mn pairs at 5.03 Å. The spins form alternating (110) layers, 4.1 Å apart.", "This is the lowest state found from five collinear starts. The list's distances and energies, per Mn, are from rougher runs with fewer k-points, on the structure relaxed from parallel spins. With the full k-points, and relaxed only where that promised a gain, this state lies 23 meV per Mn below parallel spins. Relaxing this order promised next to no gain, so its structure is the one to which the parallel start relaxed."]}}